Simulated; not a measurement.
{"formula": "Rb3Mn2SnCl9", "space_group": "P-3m1", "property": "magnetocrystalline anisotropy and orbital moments", "method": {"name": "r²SCAN with spin–orbit coupling, in the projected form, by second variation", "program": "dft", "known_error": "On insulators with first-row d³ or high-spin d⁵ ions in our tests, it missed the measured anisotropy by up to 0.35 meV per magnetic atom. On eight of those in the DFT code, second variation missed by up to 0.13 meV, which was half of that crystal's measured value, and gave the wrong sign for one with a tiny anisotropy. r²SCAN has no unique form for spins that can tilt. On 60 random magnets with small cells, in the DFT code but with older PAW data and coarser k-meshes, the spin–orbit part in its multicollinear form, which we trust less, differed from the projected form's by a median of 21%, and had the other sign for 6. In the projected form, second variation came within 10% of self-consistent runs for 56 of the 58 of those that had both."}, "notes": ["In the calculated order, spins are opposed in all of the Mn–Mn pairs at 5.06 Å and in none at 7.31 Å. The real crystal's pattern can be another.", "Spin–orbit coupling is added to the collinear state by second variation. In r²SCAN the spin moments within atomic spheres are Mn ±4.39 μB. This calculation leaves out the U, so its moments and gap differ from the ground state's. Without spin–orbit coupling, and on a rough k-mesh, the gap is about 2.9 eV.", "The anisotropy is for 0 K, and includes the dipolar energy. We haven't tested the orbital moments against measurements.", "The remaining notes are on the crystal's structure and ground state.", "In our tests on five chlorides and bromides, the gap in r²SCAN with a U was up to 1.5 eV too narrow.", "r²SCAN+U+rVV10 can choose the wrong magnetic order, or give one to a crystal that really has none."], "caution": "Some of these results are doubtful; see the notes after them.", "values": {"anisotropy_constant_MJ_per_m3": -0.0052, "anisotropy_energy_meV_per_magnetic_atom": -0.0068, "easy_plane_at_right_angles_to": "c", "direction_is_clear_of_the_known_error": false, "orbital_moments_μB": {"spins along c": {"Mn": 0.005}, "spins along a": {"Mn": 0.005}}}, "structure": {"cell": {"a": 7.307, "c": 9.049}, "sites": [["Rb", "1a", 0, 0, 0], ["Rb", "2d", "1/3", "2/3", 0.3254], ["Mn", "2d", "1/3", "2/3", 0.8454], ["Sn", "1b", 0, 0, 0.5], ["Cl", "3e", 0.5, 0, 0], ["Cl", "6i", 0.174, 0.826, 0.6817]], "relaxed_in": "r²SCAN+U+rVV10 (U = 1.7 eV on Mn)", "starting_structure": "a calculated one from the Alexandria database"}, "ground_state": {"method": "r²SCAN+U+rVV10", "program": "dft", "energy_above_hull_meV_per_atom": 29, "magnetic_order": "antiferromagnetic"}, "notes_on_the_results": {"notes": ["The spins come out lying in the plane at right angles to c. Along c they cost 0.0068 meV per magnetic atom more, so K = −0.0052 MJ/m³. K is less than semilocal functionals usually miss by in an insulator, so which direction is easier isn't settled.", "In meV per magnetic atom, the energy along a less that along c is made of +0.0021 from spin–orbit coupling in second variation and −0.0089 from the dipolar fields between the atoms (without a sample's shape). Half the change in each element's spin–orbit energy is Rb +0.0000, Mn +0.0008, Sn +0.0009, Cl +0.0005. That splits what two elements cause together equally between them, and would add up to the first part if second order were exact.", "Orbital moments are means over a site's atoms, projected on orthogonalised (Löwdin) atomic orbitals, in second variation, and positive where parallel to the atom's spin.", "The dipolar part is summed over the spin density of the run without spin–orbit coupling. It leaves out each atom's field on itself, taking an atom to be all the points that lie nearest to it. With touching spheres as the atoms, it would be −0.0086 meV per magnetic atom, in place of −0.0089.", "In its projected form, r²SCAN sees the spin density only along the direction that is being tested, so a tilt of the spins away from that direction has no exchange field.", "The finest k-mesh has 288 points, with a smearing of 0.05 eV. The directions are compared by their free energies at that smearing. The PAW data and the cutoff, of 528 eV, are the defaults of the DFT code."]}, "run_times": {"this_property": ["r²SCAN single point (15 atoms, 36 k-points, spin-polarised): 26 s on 4 vCPUs (Intel Xeon).", "NumPy and SciPy, dipolar sum over the spin density: 18 s on 4 vCPUs (Intel Xeon).", "r²SCAN single point with force-theorem magnetic anisotropy, continued from the converged state, 2 runs (15 atoms, 36 k-points, spin-polarised): 53 s and 2.3 min (288-point k-mesh for the non-self-consistent bands) on 4 vCPUs (Intel Xeon).", "Together these used 16 vCPU-minutes."]}}